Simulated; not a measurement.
{"formula": "Cu2BeSnS4", "space_group": "I-42m", "property": "point defect", "of": {"defect": "Fe on Sn's site"}, "method": {"name": "DD-RSH-CAM supercell at one k-point, with the atoms held where r²SCAN left them after a search in PBEsol, and corrected for its size", "program": "VASP 6.6.1, with our DFT code for the band gap and the permittivities, and pydefect 0.10.1 for the correction", "known_error": "Only four levels of V to Ni in semiconductors were checked, which were 0.5 eV from measured ones on average and up to 1.2."}, "notes": ["Those differ slightly, which adds to the error of any difference between the runs, and can by itself fail a check.", "Charges from +2 to −4 were calculated, in a supercell of 48 atoms whose images lie 9.9 Å apart. There, at one mean-value k-point, away from Γ, VASP relaxed 33 defect structures with PBEsol, and then, with r²SCAN, the best at each charge that the defect held. A relaxation stops, often at its first step in the second functional, once it is predicted to gain under 4 meV more in the first or 8 meV in the second, and that gain is counted. One that runs out of steps may have up to 50 meV left. The size correction (after Kumagai and Oba) uses a static permittivity of 9.6 to 10.8 by axis, from our DFT code's perturbation theory with r²SCAN. That functional gives this crystal a direct gap of only 0.34 eV, so the permittivity is a rough one, from a coarse k-mesh that avoids the points of high symmetry.", "Only the nearest neighbours are listed, so longer bonds may be left out.", "The remaining notes are on the crystal's structure and ground state.", "r²SCAN puts Cu's and Ag's filled d levels too high, so such a compound's gap is typically 0.6 to 1.1 eV too narrow, and can close."], "caution": "Some of these results are doubtful; see the notes after them.", "values": {"host_band_gap_eV": 1.53, "stable_charges": [0, -1, -2], "transition_levels": [{"charges": "0/-1", "above_valence_band_eV": 0.62, "below_conduction_band_eV": 0.91}, {"charges": "-1/-2", "above_valence_band_eV": 1.5, "below_conduction_band_eV": 0.04}]}, "structure": {"cell": {"a": 5.23, "c": 10.712}, "sites": [["Cu", "4d", 0, 0.5, 0.25], ["Be", "2a", 0, 0, 0], ["Sn", "2b", 0, 0, 0.5], ["S", "8i", 0.2243, 0.2243, 0.1255]], "relaxed_in": "r²SCAN", "starting_structure": "a calculated one, made by putting other elements into a structure from the Materials Project or the Crystallography Open Database and relaxing it with the learned potential PET-OMat"}, "ground_state": {"method": "r²SCAN", "program": "our DFT code", "energy_above_hull_meV_per_atom": 26, "magnetic_order": "none"}, "notes_on_the_results": {"notes": ["VASP then ran DD-RSH-CAM on five of the defect's structures and on the perfect cell, with the atoms held. Those are the states that were stable in r²SCAN or might become so, with any other spin that lay lowest in PBEsol but that neither of the two could hold, and the hybrid hasn't tested any other charge. The valence-band top is the perfect cell's highest level, moved by r²SCAN's step from its k-point to the true top, and the gap of 1.5 eV is DD-RSH-CAM's by our DFT code. These values leave out spin–orbit coupling, which hardly changes the ground state's gap. DD-RSH-CAM's share of exact exchange falls from 100% at short range to 11% at long range, which is the inverse of the crystal's electronic permittivity, and is half way between at 0.4 Å. In our tests DD-RSH-CAM gives Cu₂O its measured gap, but makes those of CuCl, CuBr and CuI 0.5 to 0.8 eV too wide.", "As the Fermi level rises through the gap, the defect's charge goes from 0 to −1, then −2. (0/−1) lies 0.62 eV above the valence-band top and 0.91 eV below the conduction-band bottom. (−1/−2) lies 1.50 eV above the valence-band top and 0.04 eV below the conduction-band bottom. No positive state was found to be stable in the gap.", "Counting from the valence-band top, the study from r²SCAN's energies, in HSE06's gap of 1.2 eV, has (0/−1) not settled.", "At a charge of −2, with four unpaired electrons and 97% of the atoms' spin on one Fe, it has 4 S at 2.35 Å, where Sn had 4 S at 2.44 Å. At a charge of −1, with five unpaired electrons and 89% of the atoms' spin on one Fe, it has 4 S at 2.31 Å, where Sn had 4 S at 2.44 Å. At a charge of 0, with four unpaired electrons and 77% of the atoms' spin on one Fe, it has 4 S at 2.30 Å, where Sn had 4 S at 2.44 Å.", "At a charge of −2, DD-RSH-CAM leaves a force of 0.8 eV/Å, net of any in the perfect cell, on an atom, so that state might gain up to some tenths of an eV by relaxing.", "Where Fe has a partly filled d or f shell, its levels are less sure, since its structures and spins come from semilocal functionals, and a hybrid too can misplace such a shell. That near the conduction-band bottom, and at so high a charge, (−1/−2) may not lie in the gap at all, given the error of the correction for the cell's size."]}, "run_times": {"this_property": ["Our DFT code, r²SCAN DFPT permittivity and Born charges with their ground state (8 atoms, 245 k-points, further k-points of its own for the field's response): 51 s on 16 vCPUs (AMD EPYC).", "Our DFT code, RPA@r²SCAN dielectric matrix at one q-point with its ground state (8 atoms, 9 k-points, 1,315 empty bands, 150 eV screening cutoff): 34 s on 16 vCPUs (AMD EPYC).", "Our DFT code, DD-RSH-CAM single point (8 atoms, 5×5×5 k-mesh): 41 s on 16 vCPUs (AMD EPYC).", "Our DFT code, DD-RSH-CAM's screened stand-in single point with band energies (8 atoms, 5×5×5 k-mesh, bands at 1 k-point): 50 s on 16 vCPUs (Intel Xeon).", "Our DFT code, HSE06 single point with band energies (8 atoms, 5×5×5 k-mesh, bands at 1 k-point): 39 s on 16 vCPUs (AMD EPYC).", "Our DFT code, r²SCAN single point with band energies (8 atoms, 147 k-points, bands at 4 k-points): 9 s on 4 vCPUs (AMD EPYC).", "Our DFT code, r²SCAN DFPT permittivity and Born charges with their ground state (8 atoms, 75 k-points): 4.8 min on 4 vCPUs (AMD EPYC).", "Our DFT code, r²SCAN DFPT Γ-point phonons with their ground state (8 atoms, 75 k-points): 15 min on 4 vCPUs (AMD EPYC).", "pydefect, finite-size charge corrections, 39 runs: 2 to 3 s each on 4 vCPUs (AMD EPYC), summing to 83 s.", "Its runs, timed or not, include those on the perfect crystal, and the semilocal search for the defect's structures."]}}